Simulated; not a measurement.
{"series": "Loss of X from B(CF3)X2 as a radical, in the gas", "what_changes": "the ligand X", "about": "These values are gathered from the members' own records, and the series may have further members that aren't given here. A pair of members is compared in the methods that have both. The methods disagree on it if two put it in opposite orders, each by more than any stated margin, and it's otherwise too close to tell if one is within that margin. Signs are counted likewise. A percentage is null where the mean size is within the margin. Agreement between methods doesn't show that they're right.", "quantities": [{"quantity": "the reaction's enthalpy at 298 K, in kJ/mol", "methods_and_checks": ["Single points, in Gaussian bases, on PBE0-D3(BJ) structures, with shared vibrational and spin–orbit terms. CCSD(T) is in a triple-zeta basis, with MP2's correction to quadruple zeta. A member may never have been made. The check that follows covers only the members that are marked as within it. On 36 measured main-group bond enthalpies (nearly all to H, halogens or alkyls, and none of them to Ga or In), ωB97M-V is off by a mean of 10 kJ/mol (3.1%), and passes the marks that were set beforehand."], "members": [{"member": "BH2(CF3) (X = H)", "ωB97M-V": 453.0, "PBE0-D3(BJ)": 430.6, "r²SCAN-D4": 427.3, "ωB97M(2)": 449.1, "CCSD(T)": 447.6}, {"member": "BMe2(CF3) (X = Me)", "ωB97M-V": 461.0, "PBE0-D3(BJ)": 441.3, "r²SCAN-D4": 421.0, "ωB97M(2)": 457.7, "CCSD(T)": 448.9}, {"member": "B(CF3)Cl2 (X = Cl)", "ωB97M-V": 518.6, "PBE0-D3(BJ)": 503.8, "r²SCAN-D4": 498.7, "ωB97M(2)": 512.8, "CCSD(T)": 504.2}], "agreement": {"margin": 4.0, "all methods": {"on_each_member's_sign": {"agree": 3, "disagree": 0}, "on_each_pair's_order": {"agree": 2, "disagree": 1}}, "PBE0-D3(BJ) against ωB97M-V": {"on_each_member's_sign": {"agree": 3, "disagree": 0}, "on_each_pair's_order": {"agree": 3, "disagree": 0}, "mean_difference": -19.0, "mean_absolute_difference_as_percent_of_the_mean_size": 4.0, "mean_absolute_difference_in_changes_between_members_as_percent_of_their_mean_size": 11.6}, "r²SCAN-D4 against ωB97M-V": {"on_each_member's_sign": {"agree": 3, "disagree": 0}, "on_each_pair's_order": {"agree": 2, "disagree": 1}, "mean_difference": -28.5, "mean_absolute_difference_as_percent_of_the_mean_size": 6.0, "mean_absolute_difference_in_changes_between_members_as_percent_of_their_mean_size": 30.6}, "ωB97M(2) against ωB97M-V": {"on_each_member's_sign": {"agree": 3, "disagree": 0}, "on_each_pair's_order": {"agree": 3, "disagree": 0}, "mean_difference": -4.33, "mean_absolute_difference_as_percent_of_the_mean_size": 0.9, "mean_absolute_difference_in_changes_between_members_as_percent_of_their_mean_size": 3.8}, "CCSD(T) against ωB97M-V": {"on_each_member's_sign": {"agree": 3, "disagree": 0}, "on_each_pair's_order": {"agree": 2, "disagree": 0, "too_close_to_tell": 1}, "mean_difference": -10.6, "mean_absolute_difference_as_percent_of_the_mean_size": 2.2, "mean_absolute_difference_in_changes_between_members_as_percent_of_their_mean_size": 13.7}}}, {"quantity": "the length of the bond that breaks, in Å", "methods_and_checks": ["Relaxed in PBE0-D3(BJ), in the DFT code. On 33 measured gas-phase bond lengths, PBE0-D3(BJ) is off by a mean of 0.009 Å (0.5%), and passes the marks that were set beforehand."], "members": [{"member": "BH2(CF3) (X = H)", "PBE0-D3(BJ)": 1.187}, {"member": "BMe2(CF3) (X = Me)", "PBE0-D3(BJ)": 1.55}, {"member": "B(CF3)Cl2 (X = Cl)", "PBE0-D3(BJ)": 1.723}]}]}